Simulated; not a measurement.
{"formula": "Ag2H2F5", "space_group": "C2/m", "property": "relaxed structure and formation energy", "method": {"name": "r²SCAN", "program": "dft", "known_error": "On oxides and halides in our tests, it missed measured formation enthalpies by 0.07 eV per atom and volumes by 1% on average. Its competing phases and elements may have used any of our builds. Put on one zero, their energies agreed within 0.13 meV per atom in nine of ten, but about one magnetic run in fifty ended in another state."}, "notes": ["A learned potential took the relaxation's first steps, and DFT finished it. No distortion of lower symmetry was looked for, except any that an order of spins or orbitals brings, so the crystal may be unstable against one.", "The hull is built from a list of measured and predicted phases of these elements, in the same method. Most of those were relaxed by a learned potential and then loosely by DFT, which in a few left the potential's cell as it was.", "In our tests the cohesive energies of 22 transition metals missed by 0.4 eV per atom on average, and a compound carries its elements' errors in proportion.", "The formation energy leaves out zero-point energy, which matters with so much hydrogen.", "A label such as F1 counts that element's sites, in the structure's order.", "The formation energy is relative to fcc Ag, H₂ molecules and F₂ molecules.", "Its gap is called direct or indirect in the zone of the magnetic cell, which is twice as large as the crystal's primitive cell and folds its bands.", "r²SCAN can choose the wrong magnetic order, or give one to a crystal that really has none."], "caution": "Some of these results are doubtful; see the notes after them.", "structure": {"cell": {"a": 14.248, "b": 4.79, "c": 3.538, "beta": 97.8}, "sites": [["Ag", "4i", 0.1074, 0, 0.6282], ["H", "4i", 0.296, 0, 0.2806], ["F", "2a", 0, 0, 0], ["F", "4i", 0.2065, 0, 0.2131], ["F", "4i", 0.3696, 0, 0.336]], "relaxed_in": "r²SCAN", "before_relaxation": {"source": "a calculated one from the Alexandria database", "space_group": "Immm", "cell": {"a": 3.556, "b": 5.016, "c": 14.308}, "sites": [["Ag", "4i", 0, 0, 0.1062], ["H", "4j", 0.5, 0, 0.2947], ["F", "2b", 0, 0.5, 0.5], ["F", "4j", 0.5, 0, 0.202], ["F", "4j", 0.5, 0, 0.3668]]}}, "values": {"formation_energy_eV_per_atom": -1.409, "energy_above_hull_meV_per_atom": 46, "cohesive_energy_eV_per_atom": 3.05, "band_gap_eV": 0.07, "gap_is_direct": false, "least_direct_gap_eV": 0.35, "density_g_per_cm3": 4.34, "volume_Å3_per_atom": 13.29, "magnetic_order": "antiferromagnetic", "kind_of_order_is_decided_in_this_method": true, "net_moment_μB_per_formula_unit": 0.0, "dimensions_of_bonding": 3, "is_polar": false, "nearest_neighbours_Å": {"H–F": 1.04, "Ag–F": 2.15}, "neighbours": {"Ag": "6 F at 2.15 to 2.52 Å and 1 Ag at 3.07 Å [AgF₆ octahedron, uneven bonds, angles 77 to 103°]", "H": "2 F at 1.04 and 1.26 Å (180° apart)", "F1": "4 Ag (2 at 2.15 and 2 at 2.52 Å, the nearest two 180° apart)", "F2": "1 H at 1.26 Å and 2 Ag at 2.17 and 2.34 Å (Ag–F–Ag 103°)", "F3": "1 H at 1.04 Å and 2 Ag at 2.42 Å (Ag–F–Ag 164°)"}, "lowest_mixture_of_other_formulas": [{"formula": "AgH3F4", "space_group": "R-3c", "share_of_atoms": 0.444, "formation_energy_eV_per_atom": -1.554, "structure_is_by_analogy": true}, {"formula": "AgF2", "space_group": "Pbca", "share_of_atoms": 0.333, "formation_energy_eV_per_atom": -1.328, "structure_is_from": "the Materials Project"}, {"formula": "AgHF2", "space_group": "I4/mcm", "share_of_atoms": 0.222, "formation_energy_eV_per_atom": -1.444, "structure_is_by_analogy": true}], "energy_above_that_mixture_meV_per_atom": 46}, "notes_on_the_results": {"notes": ["The crystal's relaxation began in space group Immm with 9 atoms in the primitive cell, and didn't keep that symmetry.", "Through its 6 F, Ag shares edges with 3 Ag, and corners with 4 Ag (Ag–F–Ag 164 to 180°).", "Another structure of this formula, one from Alexandria in space group Immm, lies 4 meV per atom above the crystal, which counts as a tie, and has nearly the same volume.", "In r²SCAN, a gap as narrow as this crystal's is often half the real one, or less."]}, "run_times": {"relaxation_and_ground_state": ["The learned potential PET-MAD, first guess at the structure, which DFT may not use (9 atoms): 12 s on 4 vCPUs (AMD EPYC).", "r²SCAN single point, 14 runs: from 4 s (9 atoms, 200 k-points, light settings) to 15 s (9 atoms, 200 k-points, spin-polarised, light settings) on 4 vCPUs, summing to 1.9 min.", "r²SCAN single point, 16 runs (18 atoms, spin-polarised): from 4 s (120 k-points, light settings) to 44 s (400 k-points) on 16 vCPUs, summing to 3.5 min.", "r²SCAN relaxation, 9 runs (spin-polarised): from 8 s (18 atoms, 80 k-points, 5 steps) to 1.9 min (18 atoms, 400 k-points, 9 steps) on 16 vCPUs, summing to 4.8 min.", "r²SCAN single point with band energies, 3 runs (18 atoms, 400 k-points, spin-polarised): from 13 s (bands at 24 k-points) to 18 s (bands at 284 k-points) on 16 vCPUs (AMD EPYC), summing to 44 s.", "Together these used 2.6 vCPU-hours."]}}